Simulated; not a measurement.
{"formula": "K4CdNp3O12", "space_group": "Im-3m", "property": "electric field gradients and quadrupole couplings", "method": {"name": "r²SCAN+U (U = 1 eV on Np)", "program": "dft", "known_error": "In our tests on 74 crystals, none a known magnet or with a U, 83 quadrupole couplings lay typically 10% from the measured ones, but small ones can be far off, and in four salts with nearly degenerate d orbitals Fe's Mössbauer splittings were mostly 1.6 to 3 times too large."}, "notes": ["The gradients are for atoms at rest. Vzz is the tensor's principal value of largest size. A coupling is the size of eQVzz/h, for the isotope's tabulated quadrupole moment Q (Stone, IAEA, INDC(NDS)-0833, 2021). A site's number counts its element's sites in the structure's order.", "Spin–orbit coupling is left out, which can move the gradients at and beside Np. In our tests it moved some heavy elements' by next to nothing, and Bi's in Bi₂Se₃ by over half.", "The gradients are those of the magnetic state, whose order, uneven filling of the orbitals or slight distortion can give a site a gradient or an asymmetry that the structure's symmetry forbids. Where it makes a site's atoms differ, the largest is given. An NQR line leaves out the hyperfine field of that order, which would split it.", "The remaining notes are on the crystal's structure and ground state.", "The ground state's moments on neptunium are the spins alone, without the orbital moments that spin–orbit coupling brings. The real moments on neptunium, and their order, may be quite different, or they may vanish.", "With spin–orbit coupling a gap in r²SCAN+U is usually too narrow, so it needn't be nearer the real one than the gap without.", "r²SCAN+U can choose the wrong magnetic order, or give one to a crystal that really has none."], "caution": "The crystal's structure or ground state is in some doubt; see the notes after the results.", "values": {"sites": {"K": {"Vzz_1e21_V_per_m2": 0.31, "asymmetry": 0.0, "Vzz_axis": "along ⟨111⟩", "isotope": "39K", "quadrupole_coupling_size_MHz": 0.448, "highest_NQR_line_MHz": 0.224}, "Cd": {"Vzz_1e21_V_per_m2": 0.0}, "Np": {"Vzz_1e21_V_per_m2": null}, "O1": {"Vzz_1e21_V_per_m2": 3.86, "asymmetry": 0.0, "isotope": "17O", "quadrupole_coupling_size_MHz": 2.39, "highest_NQR_line_MHz": 0.717}, "O2": {"Vzz_1e21_V_per_m2": 5.5, "asymmetry": 0.0, "isotope": "17O", "quadrupole_coupling_size_MHz": 3.4, "highest_NQR_line_MHz": 1.02}}}, "structure": {"cell": {"a": 8.503}, "sites": [["K", "8c", 0.25, 0.25, 0.25], ["Cd", "2a", 0, 0, 0], ["Np", "6b", 0, 0.5, 0.5], ["O", "12d", 0.25, 0, 0.5], ["O", "12e", 0.2723, 0, 0]], "relaxed_in": "r²SCAN+U (U = 1 eV on Np)", "starting_structure": "a calculated one from the Alexandria database"}, "ground_state": {"method": "r²SCAN+U", "program": "dft", "energy_above_hull_meV_per_atom": 0, "magnetic_order": "antiferromagnetic"}, "notes_on_the_results": {"notes": ["In 10²¹ V/m², Vzz comes out as +33.6 (asymmetry 0.00) at Np. That isn't given as a value, since the f shell may be partly filled, and this calculation can't be relied on for which of its orbitals are filled.", "Among the atoms of K, Vzz lies along 4 different directions.", "The remaining notes are on the crystal's structure and ground state.", "The electrons with a U may settle in several states, and this is the lowest that a search found in this cell.", "The ground state's band edges weren't searched for again with spin–orbit coupling, so its gap with that may be too wide."]}, "run_times": {"this_property": ["r²SCAN+U single point with electric field gradients (40 atoms, 54 k-points, spin-polarised): 24 s on 16 vCPUs (AMD EPYC)."]}}